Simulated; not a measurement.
{"formula": "C10H13N3O6", "space_group": "P1", "property": "electric field gradients and quadrupole couplings", "method": {"name": "r²SCAN+rVV10", "program": "dft", "known_error": "In our tests on 74 crystals, 83 quadrupole couplings of various elements lay typically 10% from the measured ones, and within 25% four times in five, though small ones can be far off."}, "notes": ["The gradients are for atoms at rest. Vzz is the tensor's principal value of largest size. A coupling is the size of eQVzz/h, for the isotope's tabulated quadrupole moment Q (Stone, IAEA, INDC(NDS)-0833, 2021). A site's number counts its element's sites in the structure's order.", "Our tests had no ²H, and no ¹⁴N in a molecule. Where water or a CH₃, NH₃ or NH₄ group turns, a measured coupling is an average, and can be far smaller.", "The remaining notes are on the crystal's structure and ground state.", "In a crystal of molecules, the gap in r²SCAN+rVV10 was typically 35 to 45% narrower than by G₀W₀ in our tests."], "caution": "Some of these results are doubtful; see the notes after them.", "structure": {"cell": {"a": 5.363, "b": 9.218, "c": 12.058, "alpha": 108.34, "beta": 99.7, "gamma": 98.58}, "sites": [["C", "1a", 0, 0, 0], ["C", "1a", -0.0067, 0.0083, 0.793], ["C", "1a", 0.1581, 0.1273, 0.6802], ["C", "1a", 0.164, 0.9276, 0.7419], ["C", "1a", 0.1873, 0.8872, 0.9945], ["C", "1a", 0.3465, 0.5188, 0.2911], ["C", "1a", 0.3629, 0.721, 0.2316], ["C", "1a", 0.5254, 0.6343, 0.18], ["C", "1a", 0.5951, 0.0265, 0.4644], ["C", "1a", 0.62, 0.5398, 0.9731], ["C", "1a", 0.6646, 0.5422, 0.6433], ["C", "1a", 0.6875, 0.6649, 0.0984], ["C", "1a", 0.6919, 0.3857, 0.9761], ["C", "1a", 0.694, 0.2115, 0.2794], ["C", "1a", 0.7093, 0.6228, 0.5708], ["C", "1a", 0.8021, 0.0311, 0.3973], ["C", "1a", 0.8094, 0.4334, 0.6816], ["C", "1a", 0.8429, 0.1072, 0.3215], ["C", "1a", 0.8355, 0.9803, 0.8775], ["C", "1a", 0.9159, 0.6272, 0.5036], ["H", "1a", 0.0364, 0.2444, 0.0577], ["H", "1a", 0.0737, 0.492, 0.5794], ["H", "1a", 0.1247, 0.6804, 0.3541], ["H", "1a", 0.1965, 0.2086, 0.6348], ["H", "1a", 0.22, 0.8239, 0.7511], ["H", "1a", 0.2402, 0.1809, 0.1478], ["H", "1a", 0.2988, 0.1868, 0.0185], ["H", "1a", 0.2203, 0.4565, 0.9547], ["H", "1a", 0.2756, 0.6185, 0.9209], ["H", "1a", 0.2979, 0.4378, 0.3355], ["H", "1a", 0.3055, 0.4457, 0.827], ["H", "1a", 0.3196, 0.8278, 0.2228], ["H", "1a", 0.3934, 0.9741, 0.6186], ["H", "1a", 0.4338, 0.1582, 0.387], ["H", "1a", 0.4942, 0.5532, 0.6801], ["H", "1a", 0.6215, 0.4222, 0.2061], ["H", "1a", 0.5763, 0.6952, 0.554], ["H", "1a", 0.6618, 0.7767, 0.0903], ["H", "1a", 0.7336, 0.584, 0.9192], ["H", "1a", 0.7014, 0.0595, 0.8901], ["H", "1a", 0.7224, 0.86, 0.8407], ["H", "1a", 0.8919, 0.6737, 0.1349], ["H", "1a", 0.8658, 0.9791, 0.0552], ["H", "1a", 0.8791, 0.2141, 0.7653], ["H", "1a", 0.9384, 0.9617, 0.4165], ["H", "1a", 1.0134, 0.0954, 0.285], ["O", "1a", 0.033, 0.424, 0.6588], ["O", "1a", 0.0972, 0.5498, 0.5147], ["O", "1a", 0.0991, 0.7496, 0.92], ["O", "1a", 0.4054, 0.9401, 0.064], ["O", "1a", 0.4112, 0.1018, 0.4519], ["O", "1a", 0.4736, 0.2243, 0.3053], ["O", "1a", 0.5124, 0.2685, 0.9481], ["O", "1a", 0.6015, 0.9499, 0.532], ["O", "1a", 0.7043, 0.3565, 0.7362], ["O", "1a", 0.7931, 0.2835, 0.2203], ["O", "1a", 0.9111, 0.7049, 0.4367], ["O", "1a", 0.9308, 0.3928, 0.0097], ["N", "1a", -0.0044, 0.1328, 0.7528], ["N", "1a", 0.1521, 0.1634, 0.0607], ["N", "1a", 0.2553, 0.647, 0.3001], ["N", "1a", 0.2629, 0.0043, 0.673], ["N", "1a", 0.3413, 0.5134, 0.9158], ["N", "1a", 0.5093, 0.5074, 0.2182]], "relaxed_in": "r²SCAN+rVV10", "starting_structure": "a measured one from the Crystallography Open Database"}, "values": {"sites": {"C1": {"Vzz_1e21_V_per_m2": 3.41, "asymmetry": 0.38}, "C2": {"Vzz_1e21_V_per_m2": -2.31, "asymmetry": 0.44}, "C3": {"Vzz_1e21_V_per_m2": -2.36, "asymmetry": 0.23}, "C4": {"Vzz_1e21_V_per_m2": -2.18, "asymmetry": 0.56}, "C5": {"Vzz_1e21_V_per_m2": 3.58, "asymmetry": 0.13}, "C6": {"Vzz_1e21_V_per_m2": -2.45, "asymmetry": 0.29}, "C7": {"Vzz_1e21_V_per_m2": -2.23, "asymmetry": 0.51}, "C8": {"Vzz_1e21_V_per_m2": -2.4, "asymmetry": 0.42}, "C9": {"Vzz_1e21_V_per_m2": 3.55, "asymmetry": 0.62}, "C10": {"Vzz_1e21_V_per_m2": 3.63, "asymmetry": 0.36}, "C11": {"Vzz_1e21_V_per_m2": 3.3, "asymmetry": 0.4}, "C12": {"Vzz_1e21_V_per_m2": -1.46, "asymmetry": 0.81}, "C13": {"Vzz_1e21_V_per_m2": 3.73, "asymmetry": 0.17}, "C14": {"Vzz_1e21_V_per_m2": 3.6, "asymmetry": 0.37}, "C15": {"Vzz_1e21_V_per_m2": 3.22, "asymmetry": 0.56}, "C16": {"Vzz_1e21_V_per_m2": 3.24, "asymmetry": 0.56}, "C17": {"Vzz_1e21_V_per_m2": 3.56, "asymmetry": 0.35}, "C18": {"Vzz_1e21_V_per_m2": 3.3, "asymmetry": 0.4}, "C19": {"Vzz_1e21_V_per_m2": -1.46, "asymmetry": 0.83}, "C20": {"Vzz_1e21_V_per_m2": 3.57, "asymmetry": 0.61}, "H1": {"Vzz_1e21_V_per_m2": 2.35, "asymmetry": 0.09, "isotope": "2H", "quadrupole_coupling_size_MHz": 0.162, "highest_NQR_line_MHz": 0.126}, "H2": {"Vzz_1e21_V_per_m2": 0.85, "asymmetry": 0.5, "isotope": "2H", "quadrupole_coupling_size_MHz": 0.059, "highest_NQR_line_MHz": 0.052}, "H3": {"Vzz_1e21_V_per_m2": 2.12, "asymmetry": 0.19, "isotope": "2H", "quadrupole_coupling_size_MHz": 0.146, "highest_NQR_line_MHz": 0.117}, "H4": {"Vzz_1e21_V_per_m2": 2.86, "asymmetry": 0.07, "isotope": "2H", "quadrupole_coupling_size_MHz": 0.198, "highest_NQR_line_MHz": 0.151}, "H5": {"Vzz_1e21_V_per_m2": 2.98, "asymmetry": 0.08, "isotope": "2H", "quadrupole_coupling_size_MHz": 0.206, "highest_NQR_line_MHz": 0.158}, "H6": {"Vzz_1e21_V_per_m2": 2.93, "asymmetry": 0.07, "isotope": "2H", "quadrupole_coupling_size_MHz": 0.203, "highest_NQR_line_MHz": 0.155}, "H7": {"Vzz_1e21_V_per_m2": 2.52, "asymmetry": 0.07, "isotope": "2H", "quadrupole_coupling_size_MHz": 0.174, "highest_NQR_line_MHz": 0.134}, "H8": {"Vzz_1e21_V_per_m2": 2.69, "asymmetry": 0.08, "isotope": "2H", "quadrupole_coupling_size_MHz": 0.186, "highest_NQR_line_MHz": 0.143}, "H9": {"Vzz_1e21_V_per_m2": 1.76, "asymmetry": 0.05, "isotope": "2H", "quadrupole_coupling_size_MHz": 0.122, "highest_NQR_line_MHz": 0.093}, "H10": {"Vzz_1e21_V_per_m2": 2.88, "asymmetry": 0.07, "isotope": "2H", "quadrupole_coupling_size_MHz": 0.199, "highest_NQR_line_MHz": 0.153}, "H11": {"Vzz_1e21_V_per_m2": 3.19, "asymmetry": 0.04, "isotope": "2H", "quadrupole_coupling_size_MHz": 0.221, "highest_NQR_line_MHz": 0.168}, "H12": {"Vzz_1e21_V_per_m2": 2.93, "asymmetry": 0.08, "isotope": "2H", "quadrupole_coupling_size_MHz": 0.202, "highest_NQR_line_MHz": 0.156}, "H13": {"Vzz_1e21_V_per_m2": 2.19, "asymmetry": 0.18, "isotope": "2H", "quadrupole_coupling_size_MHz": 0.151, "highest_NQR_line_MHz": 0.12}, "H14": {"Vzz_1e21_V_per_m2": 0.94, "asymmetry": 0.46, "isotope": "2H", "quadrupole_coupling_size_MHz": 0.065, "highest_NQR_line_MHz": 0.056}, "H15": {"Vzz_1e21_V_per_m2": 2.83, "asymmetry": 0.05, "isotope": "2H", "quadrupole_coupling_size_MHz": 0.195, "highest_NQR_line_MHz": 0.149}, "H16": {"Vzz_1e21_V_per_m2": 2.2, "asymmetry": 0.18, "isotope": "2H", "quadrupole_coupling_size_MHz": 0.152, "highest_NQR_line_MHz": 0.121}, "H17": {"Vzz_1e21_V_per_m2": 2.81, "asymmetry": 0.06, "isotope": "2H", "quadrupole_coupling_size_MHz": 0.194, "highest_NQR_line_MHz": 0.148}, "H18": {"Vzz_1e21_V_per_m2": 2.58, "asymmetry": 0.05, "isotope": "2H", "quadrupole_coupling_size_MHz": 0.178, "highest_NQR_line_MHz": 0.136}, "H19": {"Vzz_1e21_V_per_m2": 2.59, "asymmetry": 0.08, "isotope": "2H", "quadrupole_coupling_size_MHz": 0.179, "highest_NQR_line_MHz": 0.138}, "H20": {"Vzz_1e21_V_per_m2": 2.52, "asymmetry": 0.04, "isotope": "2H", "quadrupole_coupling_size_MHz": 0.174, "highest_NQR_line_MHz": 0.132}, "H21": {"Vzz_1e21_V_per_m2": 2.76, "asymmetry": 0.05, "isotope": "2H", "quadrupole_coupling_size_MHz": 0.191, "highest_NQR_line_MHz": 0.145}, "H22": {"Vzz_1e21_V_per_m2": 2.76, "asymmetry": 0.03, "isotope": "2H", "quadrupole_coupling_size_MHz": 0.191, "highest_NQR_line_MHz": 0.145}, "H23": {"Vzz_1e21_V_per_m2": 2.6, "asymmetry": 0.07, "isotope": "2H", "quadrupole_coupling_size_MHz": 0.179, "highest_NQR_line_MHz": 0.138}, "H24": {"Vzz_1e21_V_per_m2": 2.56, "asymmetry": 0.15, "isotope": "2H", "quadrupole_coupling_size_MHz": 0.177, "highest_NQR_line_MHz": 0.139}, "H25": {"Vzz_1e21_V_per_m2": 2.81, "asymmetry": 0.06, "isotope": "2H", "quadrupole_coupling_size_MHz": 0.194, "highest_NQR_line_MHz": 0.148}, "H26": {"Vzz_1e21_V_per_m2": 2.83, "asymmetry": 0.05, "isotope": "2H", "quadrupole_coupling_size_MHz": 0.196, "highest_NQR_line_MHz": 0.149}, "O1": {"Vzz_1e21_V_per_m2": 10.4, "asymmetry": 0.92, "isotope": "17O", "quadrupole_coupling_size_MHz": 6.46, "highest_NQR_line_MHz": 1.73}, "O2": {"Vzz_1e21_V_per_m2": 11.2, "asymmetry": 0.23, "isotope": "17O", "quadrupole_coupling_size_MHz": 6.9, "highest_NQR_line_MHz": 2.05}, "O3": {"Vzz_1e21_V_per_m2": -11.6, "asymmetry": 0.7, "isotope": "17O", "quadrupole_coupling_size_MHz": 7.17, "highest_NQR_line_MHz": 1.99}, "O4": {"Vzz_1e21_V_per_m2": -13.9, "asymmetry": 0.28, "isotope": "17O", "quadrupole_coupling_size_MHz": 8.59, "highest_NQR_line_MHz": 2.54}, "O5": {"Vzz_1e21_V_per_m2": 11.2, "asymmetry": 0.2, "isotope": "17O", "quadrupole_coupling_size_MHz": 6.92, "highest_NQR_line_MHz": 2.06}, "O6": {"Vzz_1e21_V_per_m2": 10.5, "asymmetry": 0.89, "isotope": "17O", "quadrupole_coupling_size_MHz": 6.51, "highest_NQR_line_MHz": 1.75}, "O7": {"Vzz_1e21_V_per_m2": -13.9, "asymmetry": 0.37, "isotope": "17O", "quadrupole_coupling_size_MHz": 8.61, "highest_NQR_line_MHz": 2.52}, "O8": {"Vzz_1e21_V_per_m2": -14.2, "asymmetry": 0.23, "isotope": "17O", "quadrupole_coupling_size_MHz": 8.8, "highest_NQR_line_MHz": 2.61}, "O9": {"Vzz_1e21_V_per_m2": -13.5, "asymmetry": 0.31, "isotope": "17O", "quadrupole_coupling_size_MHz": 8.38, "highest_NQR_line_MHz": 2.47}, "O10": {"Vzz_1e21_V_per_m2": -13.3, "asymmetry": 0.32, "isotope": "17O", "quadrupole_coupling_size_MHz": 8.21, "highest_NQR_line_MHz": 2.42}, "O11": {"Vzz_1e21_V_per_m2": -14.1, "asymmetry": 0.25, "isotope": "17O", "quadrupole_coupling_size_MHz": 8.71, "highest_NQR_line_MHz": 2.58}, "O12": {"Vzz_1e21_V_per_m2": -12.4, "asymmetry": 0.65, "isotope": "17O", "quadrupole_coupling_size_MHz": 7.65, "highest_NQR_line_MHz": 2.15}, "N1": {"Vzz_1e21_V_per_m2": -3.4, "asymmetry": 0.8, "Vzz_axis": "at 90° to the line to its nearest atom, an H", "isotope": "14N", "quadrupole_coupling_size_MHz": 1.68, "highest_NQR_line_MHz": 1.6}, "N2": {"Vzz_1e21_V_per_m2": 2.47, "asymmetry": 0.5, "Vzz_axis": "towards a neighbouring C", "isotope": "14N", "quadrupole_coupling_size_MHz": 1.22, "highest_NQR_line_MHz": 1.07}, "N3": {"Vzz_1e21_V_per_m2": 3.11, "asymmetry": 0.65, "Vzz_axis": "at 84° to the line to its nearest atom, an H", "isotope": "14N", "quadrupole_coupling_size_MHz": 1.54, "highest_NQR_line_MHz": 1.4}, "N4": {"Vzz_1e21_V_per_m2": 3.06, "asymmetry": 0.67, "Vzz_axis": "at 84° to the line to its nearest atom, an H", "isotope": "14N", "quadrupole_coupling_size_MHz": 1.51, "highest_NQR_line_MHz": 1.39}, "N5": {"Vzz_1e21_V_per_m2": -2.4, "asymmetry": 0.99, "isotope": "14N", "quadrupole_coupling_size_MHz": 1.19, "highest_NQR_line_MHz": 1.18}, "N6": {"Vzz_1e21_V_per_m2": 3.21, "asymmetry": 0.99, "isotope": "14N", "quadrupole_coupling_size_MHz": 1.59, "highest_NQR_line_MHz": 1.58}}}, "ground_state": {"method": "r²SCAN+rVV10", "program": "dft", "energy_above_hull_meV_per_atom": 173, "magnetic_order": "none"}, "notes_on_the_results": {"notes": ["By Löwdin's projections, N1's p orbital along the axis of Vzz holds 1.45 electrons, and the two across it 1.25 each on average; N3's p orbital along the axis of Vzz holds 1.18 electrons, and the two across it 1.39 each on average; N6's p orbital along the axis of Vzz holds 1.18 electrons, and the two across it 1.39 each on average. These counts move charge from anions to cations, so they compare only between sites with like neighbours, and to about 0.03 electron. In our tests such counts followed large changes of a gradient, but not always those of about 10%.", "Where the asymmetry is near 1, Vzz's sign and axis say little.", "The remaining notes are on the crystal's structure and ground state.", "Its volume ends 6% smaller than in the measured structure from which it began. The calculation leaves out thermal and zero-point expansion."]}, "run_times": {"this_property": ["r²SCAN+rVV10 single point with electric field gradients (64 atoms, 84 k-points): 71 s on 16 vCPUs (Intel Xeon).", "r²SCAN+rVV10 single point (64 atoms, 84 k-points): 71 s on 16 vCPUs (AMD EPYC).", "Together these used 38 vCPU-minutes."]}}